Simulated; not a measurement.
{"film": "amorphous In₂O₃", "defect": "an oxygen vacancy", "series": "Oxygen vacancies in amorphous In₂O₃, from site to site", "method": "Plane-wave PAW DFT in our DFT code, at the one k-point (¼, ¼, ¼) and at the film's own fixed lattice. r²SCAN found the structures, with the middle of a smooth cutoff at 330 eV in the searches and then at 540 eV. HSE06, DD-PBE0 and HISS are single points at those structures, at 510 eV. DD-PBE0 has 1/ε∞ = 0.243 of exact exchange, by the film's calculated ε∞, and HISS is a double range-separated hybrid. An even number of electrons was relaxed without spin, and then tested for a lower magnetic state in r²SCAN, but in the hybrids only at saddles with a narrow gap. \"HSE06, relaxed\" is no single point, but has each structure converged again in HSE06. At each charge DFT relaxed starting structures about the site, and for a full shell that stayed there a learned potential proposed more. The lowest form at the site was taken, which needn't be the lowest in the cell. Where hops were searched, it then settled, step by step, into any lower minimum that it reaches with its electrons kept, either over less than 0.2 eV or, if that minimum is no hop away, by a way no higher than its lowest hop. Values are for the settled form unless they say otherwise. A vacancy lies at that O site of the perfect film which is left over when all O are matched to those by the least movement, so it can move while trapped electrons stay on some of the same metals. An ionised one often settles at another site, and its main level then includes that move. Annealing, which wasn't done, would let an ionised one find lower sites and the glass close up further about it, and so raise its levels. A formation energy has the Fermi level at the conduction edge, counts O from ½O₂ and H from ½H₂ at rest, and has Kumagai and Oba's correction for a charge's images. A level (q/q′) is the Fermi level at which those charges tie. Levels are counted from the same method's conduction edge in the perfect cell, with its atoms at rest, so a negative one is in the gap and a positive one in the band. That edge is at Γ, from a 2×2×2 mesh. Electrons that spread over more than a quarter of the atoms are the band's, and give no value. Atoms' shares and charges, lengths and harmonic wavenumbers are r²SCAN's. A free energy adds the ideal gas and three modes for each atom that comes or goes, and no other change in the film's vibrations or edges. To see whether the glass itself had relaxed, each full shell's form was undone, with any missing O put back in the best of up to 25 holes. A form one hop away wasn't, and may include such a gain. It's the end of one of the lowest few hops, and others may end lower. In, Ga and Zn count as bonded to O within 2.65, 2.35 and 2.5 Å, and to H within 2.45, 2.2 and 2.25. A bond to O is broken or made if it passes that by 0.15 Å on both sides. Coordinates are in Å from the O, the vacant site, the H or the middle of two H.", "film's_making": "The film is modelled by 7 cubic, periodic and stoichiometric cells of 180 atoms, with no surface and no hydrogen of their own. A learned potential cooled each from a melt, at 30 K/ps from 1,900 to 700 K, at no pressure. Most compositions were cooled more slowly, but those like this one then tend to crystallise. 5 more of this film's cells were dropped for beginning to crystallise. r²SCAN relaxed the cells to zero pressure, though a cube keeps a shear stress of about 1 GPa, and aged them: it put a vacancy (neutral, and +2) or a proton at each O, or a hydride beside each metal atom, relaxed, undid that and relaxed again, and kept any form that was over 0.04 eV lower with no O–O or metal–metal bond. A wider search can still find lower ones. A sputtered or ALD film isn't made so, and its structure may differ.", "known_errors": "At 34 sites r²SCAN's search was repeated with twice the effort and another seed. Of their 60 forms, 49 kept their energy within 0.05 eV. Seven came out lower, by up to 0.4 eV (about 30% of r²SCAN's gap), and four higher, by up to 0.75. Forms in five compositions were relaxed again in cells eight times as large, in r²SCAN at the lower cutoff and with no new search. Some bare vacancies then gave their electrons to the band, and fell by 0.4 to 1.5 eV (30% of r²SCAN's gap or more), so the small cell can hold forms that a film wouldn't. They were all three neutral ones whose filled level lay within 0.3 eV of the conduction edge, three of 13 from there to 0.7, and seven of nine at +1 within 0.6, but none of 13 deeper forms. With electrons kept at the defect, 39 levels moved by 0.05 eV (root mean square; 4% of that gap), and 81 formation energies by 0.06, but 20 others, in which more than five atoms move over 0.5 Å, by 0.18 (15%). At the same structures, 16 r²SCAN levels differed in VASP by 0.04 eV, and 40 formation energies by 0.07 (root mean squares; 3 and 5% of the gap). From each method's conduction edge, 29 levels lay on average 0.57 eV higher in r²SCAN than in the RPA with G₀W₀'s edge, and 0.40 higher in HSE06 (19 and 14% of G₀W₀'s gap). DD-PBE0's and HISS's differed from the RPA's by 2 and 5% of it (root mean squares), though their gaps are 17% wider. Where the ionised vacancy barely stays at its site, how far it settles depends on the search. ", "lab_check": "We found no measured thermodynamic level or formation energy of this defect in an amorphous film, so those and their trends with composition are unchecked. In crystalline ZnO, each method makes the vacancy deep, with no stable +1 charge, as is observed. Its filled level's depth there was 32% (1.0 eV) less than its absorption peak's energy in HSE06, which misses our bar of 0.8 eV, and 9 to 11% less in DD-PBE0 and HISS. With no bar set, 53 neutral vacancies' filled levels in amorphous InGaZnO₄ were compared with the mean optical depths of states in two sorts of transistor, which were put down to vacancies only by comparison with DFT. On average HSE06's were 17 and 31% too shallow, DD-PBE0's 36 and 13% too deep, and HISS's within 15%. HSE06's gap of amorphous InGaZnO₄ is 21% under measured ones, and DD-PBE0's and HISS's are 8 to 9% over.", "cell": {"atoms": "In72 O108", "side_Å": 13.45, "film's_density_g/cm³": 6.77}, "site": "cell 6, site 176 (In4), an O that was chosen at random, apart from its cell's others", "that_O_in_the_perfect_film": {"its_metals_(and_how_many_O_each_has)": "In at 2.05 Å (6 O), In at 2.14 Å (6 O), In at 2.24 Å (7 O), In at 2.57 Å (6 O)", "Bader_charge_e": -1.29, "electron's_potential_energy_over_the_mean_at_O_eV": 0.41, "atoms_within_3.5_Å_xyz": "O 0.00 0.00 0.00; In -0.44 -0.70 1.88; In 1.78 -0.77 -0.90; In -0.22 1.96 -1.06; In -0.98 -0.90 -2.20; O 0.82 0.43 -2.45; O -2.05 0.83 -1.81; O 0.48 -2.31 -1.63; O 1.73 0.10 2.50; O 1.19 2.83 0.22; O -1.80 2.47 0.61; O -2.70 -0.53 1.51; O -0.30 -2.88 1.31; O 3.34 0.45 -0.25; O -2.35 -2.23 -1.07; In -3.26 1.01 0.00; In 2.68 1.75 1.33"}, "cell's_gap_eV": {"r²SCAN": 0.92, "HSE06": 1.88, "DD-PBE0": 2.5, "HISS": 2.83, "HSE06, relaxed": 1.95}, "calculated_static_permittivity_in_the_correction": 15.9, "charges": [{"charge": "+2", "starting_structures": "29, of which 1 went to another place or bonding", "film's_change": {"furthest_move": "O by 1.55 Å", "move_over_0.5_Å": "7 O and 1 In", "bonds_broken": "4 In–O", "bonds_made": "4 In–O"}, "atoms_within_3.5_Å_xyz": "O -1.03 1.13 0.82; In -0.49 -0.61 2.00; O 0.70 0.51 -2.13; In -0.22 2.07 -1.03; In 2.10 -0.81 -1.23; In -1.00 -0.86 -2.33; O 0.51 -2.16 -1.66; O 1.57 0.12 2.37; O -2.04 0.86 -1.82; O -0.28 -2.70 1.26; O 1.19 2.91 0.26; O -2.29 -2.10 -1.05; In -3.18 0.95 -0.03; O 3.30 0.47 -0.13; O -2.90 -0.53 1.65", "formation_energy_eV": {"r²SCAN": 1.87, "HSE06": 1.83, "DD-PBE0": 2.4, "HISS": 2.88, "HSE06, relaxed": 1.9}, "of_which_the_images'_correction_in_r²SCAN_eV": 0.35}, {"charge": "+1", "starting_structures": "2, of which 2 gave electrons to the conduction band", "no_form": "r²SCAN found none here, and the hybrids weren't tried."}, {"charge": "0", "starting_structures": "68, of which 54 gave electrons to the conduction band and 3 went to another place or bonding", "trapped_electrons": {"of_the_highest_filled_level": "In with 4 O has 18% (and gains 0.67 e), In with 5 O has 7% (and gains 0.25 e), In with 5 O has 7% (and gains 0.23 e)", "closest_of_those_metals": "In–In at 3.41 Å, against 3.56 in the perfect film"}, "film's_change": {"furthest_move": "O by 1.31 Å", "move_over_0.5_Å": "1 O", "bonds_broken": "2 In–O", "bonds_made": "1 In–O"}, "atoms_within_3.5_Å_xyz": "In 1.71 -0.77 -0.73; In -0.39 -0.72 1.95; In -0.26 2.08 -1.00; O -1.85 0.81 -1.80; In -0.94 -0.97 -2.46; O 0.47 -2.29 -1.59; O 1.68 0.07 2.46; O -2.57 -0.51 1.45; O 1.18 2.82 0.27; O -1.78 2.44 0.59; O -0.28 -2.83 1.30; O -2.30 -2.19 -1.11; O 3.33 0.48 -0.21; In -3.25 1.01 -0.03; In 2.68 1.77 1.39", "trapped_electrons'_Kohn–Sham_level_eV": {"r²SCAN": -0.1, "HSE06": -0.46, "DD-PBE0": -1.03, "HISS": -0.82}, "formation_energy_eV": {"r²SCAN": 3.92, "HSE06": 3.73, "DD-PBE0": 3.75, "HISS": 4.3}}], "level_(+2/0)_from_the_conduction_edge_eV": {"r²SCAN": 1.03, "HSE06": 0.95, "DD-PBE0": 0.68, "HISS": 0.71}, "stable_charge_at_the_conduction_edge,_before_any_hop": {"r²SCAN": "+2", "HSE06": "+2", "DD-PBE0": "+2", "HISS": "+2"}, "those_methods_agree_on_it": true, "notes": ["At charge 0, in r²SCAN, the highest filled level lies over the conduction edge or within 0.3 eV of it, so in a larger cell the band may take its electrons.", "At charge 0, relaxing in HSE06 led to another structure, with a move of 0.5 Å, so that has no value.", "At charge 0, r²SCAN's search found a way under 0.2 eV high on which it gives electrons to the conduction band.", "At charge 0, the first starts gave no form, so further ones moved metals or an O by 1 to 3 Å, and how fast this one arises is unknown.", "At charge 0, a start in which the vacancy went to another site lay 0.5 eV lower in the search."], "note_on_the_runs": "A run of rough relaxations has up to four, with the time of all and the steps of the longest.", "run_times": ["rough r²SCAN relaxations of a search, in our DFT code, 23 runs (179 to 180 atoms): 38 to 684 s each on 8 vCPUs (AMD EPYC).", "relaxations with a learned potential, and not DFT, 2 runs (179 atoms): 5 to 9 s each on one shared H100.", "rough r²SCAN relaxations of a search, in our DFT code, 15 runs (179 to 180 atoms): 169 to 1,601 s each on 4 vCPUs (AMD EPYC, Intel Xeon).", "r²SCAN relaxation and single point, in our DFT code, 3 runs (179 to 180 atoms): 251 to 700 s each on 8 vCPUs (AMD EPYC, Intel Xeon).", "single points in HSE06, DD-PBE0, HISS, with the search for lower states, in our DFT code, 2 runs (179 to 180 atoms): 45 to 55 s each on one H200.", "HSE06 relaxation and single point, in our DFT code, 2 runs (179 to 180 atoms): 21 to 25 s each on one H200.", "single points in HSE06, DD-PBE0, HISS, with the search for lower states, in our DFT code (179 atoms): 62 s on one H100.", "HSE06 relaxation and single point, in our DFT code (179 atoms): 34 s on one H100.", "the molecule O₂ in each method, in our DFT code (2 atoms): 53 s on one H200.", "r²SCAN force constants by finite differences, in our DFT code (180 atoms): 380 s on 8 vCPUs (Intel Xeon).", "r²SCAN relaxation and single point, in our DFT code (180 atoms): 14 s on one H200.", "single points in r²SCAN, HSE06, DD-PBE0, HISS, with the search for lower states, in our DFT code (180 atoms): 143 s on one H200.", "single points in HSE06, with the search for lower states, in our DFT code (180 atoms): 47 s on one H200."]}